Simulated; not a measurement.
{"formula": "Sc8Ge3SiTe4", "space_group": "R-3m", "property": "orbital make-up of the electronic states", "method": {"name": "r²SCAN, with Löwdin's projections of the states", "program": "our DFT code", "known_error": "In our tests on 61 crystals, our DFT code and VASP agreed within 0.05 eV on a centre and 1 point on a share nine times in ten, but another choice of orbitals often changes a share by 10 to 60% of itself, and typically moves a centre by 0.1 eV, or by 0.3 for an early metal's d and 0.7 for a metal's p."}, "notes": ["Our DFT code projects the states on free atoms' orbitals, made orthogonal by Löwdin's method, and our own script averages over energy, so counts and shares are approximate.", "A shell's centre is the mean energy of the middle 80% of its filled states, over all its element's atoms, and its marks are the means around their 10% and 90% points. Its count includes its share of the bonds, so a formally empty shell has one too.", "Energies are from the Fermi level, and states are counted down to −17 eV. A shell may have gaps between its marks, so its centre is a mean and needn't be a level. Weight in a distant band can pull a mark far out, and the centre too.", "Densities of states are of both spins, and are converged to about 5%, except beside narrow peaks and in dips. Those at the Fermi level are averaged over about 0.1 eV, so beside a steep edge they take in its tail.", "The rest of the states lies in shells that aren't named, such as most elements' outer s, or in no orbital, as between the atoms. Most metals' empty p shells aren't projected on, so their neighbours' counts and shares take in part of that weight.", "The d shell of Sc is wide enough to take in part of the neighbours' states, so its weight in the filled states and at the Fermi level can be too high.", "These states are calculated without spin–orbit coupling, which would split Te 5p."], "values": {"filled_shells": {"Sc 3d": {"electrons_per_atom": 1.8, "centre_eV": -2.07, "lower_mark_eV": -6.2, "upper_mark_eV": -0.7}, "Ge 4s": {"electrons_per_atom": 1.5, "centre_eV": -8.12, "lower_mark_eV": -8.6, "upper_mark_eV": -6.6}, "Ge 4p": {"electrons_per_atom": 3.4, "centre_eV": -1.64, "lower_mark_eV": -3.6, "upper_mark_eV": -0.7}, "Si 3p": {"electrons_per_atom": 3.4, "centre_eV": -1.64, "lower_mark_eV": -3.6, "upper_mark_eV": -0.8}, "Te 5s": {"electrons_per_atom": 1.7, "centre_eV": -11.84, "lower_mark_eV": -12.4, "upper_mark_eV": -10.7}, "Te 5p": {"electrons_per_atom": 4.7, "centre_eV": -3.46, "lower_mark_eV": -4.8, "upper_mark_eV": -1.8}}, "states_at_the_fermi_level_per_eV_per_atom": 0.13, "mean_states_per_eV_per_atom_in_ranges_from_the_fermi_level": {"−1.5 to 0 eV": 0.62, "−0.3 to 0 eV": 0.14, "0 to 0.3 eV": 0.14, "0 to 1.5 eV": 0.43}, "shares_at_the_fermi_level_percent": {"Sc 3d": 63, "Ge 4p": 15, "Te 5p": 13, "Si 3p": 5, "the rest": 4}, "states_at_the_fermi_level_per_eV_per_atom_of_its_element": {"Sc 3d": 0.17, "Ge 4s": 0.0, "Ge 4p": 0.11, "Si 3p": 0.099, "Te 5s": 0.001, "Te 5p": 0.068}}, "structure": {"cell": {"a": 8.013, "c": 20.133}, "sites": [["Sc", "6c", 0, 0, 0.239], ["Sc", "18h", 0.1663, 0.8337, 0.5722], ["Ge", "9d", 0.5, 0, 0.5], ["Si", "3b", 0, 0, 0.5], ["Te", "3a", 0, 0, 0], ["Te", "9e", 0.5, 0, 0]], "relaxed_in": "r²SCAN", "starting_structure": "a calculated one from the Alexandria database"}, "ground_state": {"method": "r²SCAN", "program": "our DFT code", "energy_above_hull_meV_per_atom": 29, "magnetic_order": "none"}, "notes_on_the_results": {"notes": ["Within 1.5 eV of the Fermi level the density of states, per eV and atom and averaged over about 0.1 eV, is highest (1.15) at −1.10 eV. It stays above half of that from −1.53 to −0.63 eV, which reaches beyond those 1.5 eV. Within 1.5 eV of the Fermi level it is lowest (0.11) at +0.05 eV."]}, "run_times": {"this_property": ["Our DFT code, r²SCAN single point with density of states (16 atoms, 6×6×6 k-mesh, 10×10×10 k-mesh for the density of states): 38 s on 16 vCPUs (AMD EPYC)."]}}